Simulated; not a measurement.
{"formula": "SrAl2O4", "space_group": "P2_1", "property": "the gap and the moments in HISS, a hybrid with two range separations", "method": {"name": "a middle-range hybrid, starting from the crystal as relaxed in r²SCAN", "program": "dft", "run_in": "HISS", "in_general": "HISS has exact exchange only at middle range (Lucero et al., 2012). Spin–orbit coupling and zero-point motion are left out. Allowing for those, in our tests it usually beat HSE06 in main-group semiconductors above 1.5 eV (tetrahedral ones mostly within 0.3), copper and silver halides, and wide-gap ionic crystals, though there it stays too narrow. Narrower gaps were too wide, and transition-metal oxides' by up to 3 eV. The DFT code gives the levels and the moments, and our own scripts find the band edges among them.", "caveats": ["The authors of HISS fitted its three parameters partly to the band gaps of a small set of solids, and this crystal may have been among them."]}, "notes": ["The DFT code calculated the crystal as relaxed in r²SCAN, with no atom moved, in HISS, which has exact exchange only at middle range, on PBE: at most 36%, where two electrons are 0.8 Å apart, and none where they meet or are far apart."], "values": {"band_gap_by_HISS_in_eV": 6.89, "excess_of_the_least_direct_gap_over_the_band_gap_by_HISS_in_eV": 0.09}, "structure": {"cell": {"a": 5.164, "b": 8.808, "c": 8.445, "beta": 93.5}, "sites": [["Sr", "2a", 0.199, 0, 0.0303], ["Sr", "2a", 0.2516, 0.9929, 0.4898], ["Al", "2a", 0.2, 0.323, 0.32], ["Al", "2a", 0.2222, 0.3247, 0.7082], ["Al", "2a", 0.2713, 0.6547, 0.2], ["Al", "2a", 0.2883, 0.662, 0.8099], ["O", "2a", 0.0623, 0.1985, 0.8287], ["O", "2a", 0.0979, 0.8276, 0.7941], ["O", "2a", 0.1016, 0.5093, 0.7322], ["O", "2a", 0.1181, 0.275, 0.5131], ["O", "2a", 0.3439, 0.5027, 0.3282], ["O", "2a", 0.3541, 0.6064, 0.0082], ["O", "2a", 0.4083, 0.1769, 0.2687], ["O", "2a", 0.4369, 0.8218, 0.2639]], "relaxed_in": "r²SCAN", "starting_structure": "a measured one from the Crystallography Open Database"}, "notes_on_the_results": {"notes": ["Band gap (HISS): 6.89 eV, indirect, from the zone-boundary point k = (0.5, 0, 0) to Γ. The least direct gap is 6.98 eV, at Γ. r²SCAN's own gap is 4.92 eV, and its least direct gap is 5.01 eV. Here k is in the reciprocal axes of the conventional cell."]}, "run_times": {"this_calculation": ["HISS single point with band energies (28 atoms, 16 k-points, bands at 4 k-points): 3.4 min on 16 vCPUs (Intel Xeon)."]}}